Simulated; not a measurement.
{"formula": "Ta5Mn", "space_group": "P4/mmm", "property": "surface energy and work function", "of": {"face": "(1 1 0)", "termination": "Ta5Mn, with Ta5Mn at 2.25 Å beneath it as cut"}, "method": {"name": "r²SCAN on a slab", "program": "dft", "known_error": "In our r²SCAN tests, work functions were 0.2 eV too low on average and up to 0.7 (37 faces of 16 crystals), and five elements' mean surface energies within 21% of measurement; compounds' are untested."}, "notes": ["The slab has no spin, so any moment that Mn would take up at the face is left out.", "The surface stress is rough: in our test on one face of a metal, it went from 0.8 to 1.9 N/m with the mesh and the thickness.", "The cut breaks 40.2 Ta–Ta (2.83 to 3.18 Å) and 8.9 Ta–Mn (2.70 Å) bonds per nm², for the two new faces together.", "The slab is bare and stoichiometric. A learned potential (PET-OMat) chose its cut and starting positions, from which r²SCAN relaxed it. A reconstruction may have been missed, and no other thickness was tried.", "The values leave out spin–orbit coupling."], "values": {"surface_energy_J_per_m2": 2.71, "work_function_eV": 4.69, "tensile_surface_stress_averaged_over_directions_N_per_m": 3.5, "outer_atoms_move_out_from_slab_middle_A": {"Ta": {"least": -0.13, "greatest": 0.04}, "Mn": -0.3}}, "structure": {"cell": {"a": 3.18, "c": 9.949}, "sites": [["Ta", "1a", 0, 0, 0], ["Ta", "2g", 0, 0, 0.3507], ["Ta", "2h", 0.5, 0.5, 0.1721], ["Mn", "1d", 0.5, 0.5, 0.5]], "relaxed_in": "r²SCAN", "starting_structure": "a calculated one from the Alexandria database", "slab": {"atoms": 30, "thickness_A": 11.2, "surface_cell": {"a": 4.5, "b": 9.95, "gamma": 90.0}}}, "ground_state": {"method": "r²SCAN", "program": "dft", "energy_above_hull_meV_per_atom": 52, "magnetic_order": "none"}, "run_times": {"this_property": ["The learned potential PET-OMat, first guess at the structure, which DFT may not use (6 atoms): 12 s on 4 vCPUs (AMD EPYC).", "The learned potential PET-OMat, screening and relaxations of candidate slabs, 3 runs (at most 112 atoms): from 20 s (1 face) to 3.1 min (14 faces) on 16 vCPUs (AMD EPYC), summing to 4.5 min.", "r²SCAN relaxation in a fixed cell, 6 runs (cell with vacuum): from 18 s (12 atoms, 144 k-points, 4 steps) to 2.5 min (60 atoms, 24 k-points, 6 steps) on 16 vCPUs (Intel Xeon), summing to 6.3 min.", "r²SCAN single point, 6 runs: from 15 s (12 atoms, 1,071 k-points) to 2.5 min (60 atoms, 51 k-points, cell with vacuum) on 16 vCPUs, summing to 6.1 min.", "r²SCAN single point, 5 runs: from 33 s (6 atoms, 2,023 k-points) to 96 s (6 atoms, 2,262 k-points) on 4 vCPUs (Intel Xeon), summing to 5.1 min.", "Together these used 4.9 vCPU-hours.", "These runs were for 6 cuts of its faces together."]}}